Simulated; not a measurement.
{"formula": "Mg5Ni6Sn", "space_group": "Cmmm", "property": "electric field gradients and quadrupole couplings", "method": {"name": "r²SCAN", "program": "our DFT code", "known_error": "In our tests on 74 crystals, none a known magnet or with a U, 83 quadrupole couplings lay typically 10% from the measured ones, but small ones can be far off, and in four salts with nearly degenerate d orbitals Fe's Mössbauer splittings were mostly 1.6 to 3 times too large."}, "notes": ["The gradients are for atoms at rest. Vzz is the tensor's principal value of largest size. A coupling is the size of eQVzz/h, for the isotope's tabulated quadrupole moment Q (Stone, IAEA, INDC(NDS)-0833, 2021). A site's number counts its element's sites in the structure's order.", "Spin–orbit coupling is left out, which can move the gradients at and beside Sn. In our tests it moved some heavy elements' by next to nothing, and Bi's in Bi₂Se₃ by over half.", "The gradients are those of the magnetic state, whose order, uneven filling of the orbitals or slight distortion can give a site a gradient or an asymmetry that the structure's symmetry forbids. Where it makes a site's atoms differ, the largest is given. An NQR line leaves out the hyperfine field of that order, which would split it."], "caution": "Some of these results are doubtful; see the notes after them.", "values": {"sites": {"Mg1": {"Vzz_1e21_V_per_m2": 0.63, "asymmetry": 0.15, "Vzz_axis": "along c", "isotope": "25Mg", "quadrupole_coupling_size_MHz": 3.03, "highest_NQR_line_MHz": 0.905}, "Mg2": {"Vzz_1e21_V_per_m2": 0.04}, "Mg3": {"Vzz_1e21_V_per_m2": -0.27, "asymmetry": 0.16, "Vzz_axis": "along c", "isotope": "25Mg", "quadrupole_coupling_size_MHz": 1.31, "highest_NQR_line_MHz": 0.391}, "Ni1": {"Vzz_1e21_V_per_m2": null}, "Ni2": {"Vzz_1e21_V_per_m2": 0.18, "asymmetry": 0.8, "isotope": "61Ni", "quadrupole_coupling_size_MHz": 0.708, "highest_NQR_line_MHz": 0.39}, "Sn": {"Vzz_1e21_V_per_m2": 0.77, "asymmetry": 0.05}}}, "structure": {"cell": {"a": 4.287, "b": 12.868, "c": 6.075}, "sites": [["Mg", "2a", 0, 0, 0], ["Mg", "4i", 0, 0.3323, 0], ["Mg", "4j", 0, 0.3306, 0.5], ["Ni", "4l", 0, 0.5, 0.2517], ["Ni", "8n", 0, 0.1653, 0.2512], ["Sn", "2d", 0, 0, 0.5]], "relaxed_in": "r²SCAN", "starting_structure": "a calculated one from the Alexandria database"}, "ground_state": {"method": "r²SCAN", "program": "our DFT code", "energy_above_hull_meV_per_atom": 54, "magnetic_order": "ferromagnetic", "kind_of_order_is_decided_in_this_method": false}, "notes_on_the_results": {"notes": ["In 10²¹ V/m², Vzz comes out as −0.35 (asymmetry 0.06) at Ni1. That isn't given as a value, since it changes much with the k-points.", "At Mg2, a coarser mesh of k-points changes the gradient by 15%.", "The gradient at Ni2 is less sure than the known error says. In our repeats of gradients over 0.3 × 10²¹ V/m² that passed our other checks, our DFT code's and VASP's sizes differed by over a quarter at 17 of 48 sites of Ni and 12 of 44 of Ir, against 4% of all others.", "At Ni2 and Sn, a coarser mesh of k-points may change the gradient by up to a quarter, or by 0.04 × 10²¹ V/m² where it is small.", "At Mg2 the asymmetry comes out as 0.15, with Vzz along a, and 25Mg's coupling and highest NQR line as 0.181 and 0.054 MHz. Only Vzz is given as a value, and it shows only that the gradient is near zero, since in a metal so small a one may be mostly the k-mesh's noise.", "Where the asymmetry is near 1, Vzz's sign and axis say little.", "The remaining notes are on the crystal's structure and ground state.", "The magnetic order is undecided, since the lowest states are too close to rank with confidence. DFT often gives a metal weak moments that the real one lacks, so this one's may not be real."]}, "run_times": {"this_property": ["Our DFT code, r²SCAN single point with electric field gradients, 2 runs (12 atoms, spin-polarised): 44 s (540 k-points) and 69 s (1,050 k-points) on 16 vCPUs (AMD EPYC)."]}}